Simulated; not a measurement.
{"formula": "Sr2AuZn4Al3", "space_group": "P-4m2", "property": "orbital make-up of the electronic states", "method": {"name": "r²SCAN, with Löwdin's projections of the states", "program": "our DFT code", "known_error": "In our tests on 61 crystals, our DFT code and VASP agreed within 0.05 eV on a centre and 1 point on a share nine times in ten, but another choice of orbitals often changes a share by 10 to 60% of itself, and typically moves a centre by 0.1 eV, or by 0.3 for an early metal's d and 0.7 for a metal's p."}, "notes": ["Our DFT code projects the states on free atoms' orbitals, made orthogonal by Löwdin's method, and our own script averages over energy, so counts and shares are approximate.", "A shell's centre is the mean energy of the middle 80% of its filled states, over all its element's atoms, and its marks are the means around their 10% and 90% points. Its count includes its share of the bonds, so a formally empty shell has one too.", "In our tests against measurement (in arXiv:1505.05245 and arXiv:2007.11150), r²SCAN put the d states of Zn and Cd 1.6 to 3.2 eV too high.", "Energies are from the Fermi level, and states are counted down to −12 eV, or −17 for Zn 3d and Al 3p. A shell may have gaps between its marks, so its centre is a mean and needn't be a level. Weight in a distant band can pull a mark far out, and the centre too.", "Densities of states are of both spins, and are converged to about 5%, except beside narrow peaks and in dips. Those at the Fermi level are averaged over about 0.1 eV, so beside a steep edge they take in its tail.", "The rest of the states lies in shells that aren't named, such as most elements' outer s, or in no orbital, as between the atoms. Most metals' empty p shells aren't projected on, so their neighbours' counts and shares take in part of that weight.", "The empty d shell of Sr is projected on for the shares, and not for the counts.", "The d shell of Sr is wide enough to take in part of the neighbours' states, so its weight at the Fermi level can be too high.", "These states are calculated without spin–orbit coupling, which would split Au 5d."], "values": {"filled_shells": {"Au 5d": {"electrons_per_atom": 9.7, "centre_eV": -4.77, "lower_mark_eV": -6.2, "upper_mark_eV": -3.6}, "Zn 3d": {"electrons_per_atom": 10.0, "centre_eV": -7.49, "lower_mark_eV": -7.8, "upper_mark_eV": -7.3}, "Al 3p": {"electrons_per_atom": 3.2, "centre_eV": -2.3, "lower_mark_eV": -6.3, "upper_mark_eV": -0.4}}, "states_at_the_fermi_level_per_eV_per_atom": 0.51, "mean_states_per_eV_per_atom_in_ranges_from_the_fermi_level": {"−1.5 to 0 eV": 0.44, "−0.3 to 0 eV": 0.42, "0 to 0.3 eV": 0.44, "0 to 1.5 eV": 0.33}, "shares_at_the_fermi_level_percent": {"Al 3p": 36, "Sr 4d": 33, "Au 5d": 2, "Zn 3d": 1, "the rest": 28}, "states_at_the_fermi_level_per_eV_per_atom_of_its_element": {"Sr 4d": 0.83, "Au 5d": 0.1, "Zn 3d": 0.013, "Al 3p": 0.61}}, "structure": {"cell": {"a": 4.408, "c": 10.722}, "sites": [["Sr", "2g", 0, 0.5, 0.2502], ["Au", "1a", 0, 0, 0], ["Zn", "1c", 0.5, 0.5, 0.5], ["Zn", "1d", 0, 0, 0.5], ["Zn", "2g", 0, 0.5, 0.8677], ["Al", "1b", 0.5, 0.5, 0], ["Al", "2g", 0, 0.5, 0.6273]], "relaxed_in": "r²SCAN", "starting_structure": "a calculated one from the Alexandria database"}, "ground_state": {"method": "r²SCAN", "program": "our DFT code", "energy_above_hull_meV_per_atom": 83, "magnetic_order": "none"}, "notes_on_the_results": {"notes": ["Within 1.5 eV of the Fermi level the density of states, per eV and atom and averaged over about 0.1 eV, is highest (0.51) at the Fermi level. It stays above half of that from −2.38 to +1.18 eV, which reaches beyond those 1.5 eV. Within 1.5 eV of the Fermi level it is lowest (0.25) at +1.20 eV."]}, "run_times": {"this_property": ["Our DFT code, r²SCAN single point with density of states, 2 runs (10 atoms, 256 k-points, 1,350-point k-mesh for the density of states): 27 s each on 16 vCPUs (AMD EPYC).", "Of these, the runs added for the analysis of the shells (methods run: r²SCAN) used 7.2 vCPU-minutes.", "Of these, the runs added for the analysis of the Fermi level (methods run: r²SCAN) used 7.2 vCPU-minutes.", "A calculation may also rest on runs that weren't added for it."]}}